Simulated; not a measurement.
{"formula": "Hf2ZrPt4Sb4", "space_group": "I-42m", "property": "point defect", "of": {"defect": "C on Sb's site", "site": ["Sb", "4e", 0, 0, 0.2662]}, "method": {"name": "DD-RSH-CAM supercell at one k-point, with the atoms held where r²SCAN left them after a search in PBEsol, and corrected for its size", "program": "VASP 6.6.1, with our DFT code for the band gap and the permittivities, our DFT code for the step to the valence-band top, and pydefect 0.10.1 for the correction", "known_error": "Four deep acceptors' levels were 0.4 to 1.2 eV deeper than measured. Any check of this hybrid's levels against measurement, here or in the notes, used r²SCAN's step from the supercell's highest filled level to the valence-band top. None was repeated with the hybrid's own step, which is used here. That step is calculated in our DFT code, and is taken to be the same in VASP."}, "notes": ["Charges from +1 to −1 were calculated, in a supercell of 55 atoms whose images lie 11.8 Å apart. There, at one mean-value k-point, away from Γ, VASP relaxed twelve defect structures with PBEsol, and then, with r²SCAN, the best at each charge that the defect held. A relaxation stops, often at its first step in the second functional, once it is predicted to gain under 4 meV more in the first or 8 meV in the second, and that gain is counted. One that runs out of steps may have up to 50 meV left. The size correction (after Kumagai and Oba) uses a static permittivity of 17.8 to 18.4 by axis. Of two sites it is on the one that is lowest at a charge of −1, by 0.39 eV in PBEsol. Its other charges were started only there, and on another site its levels may differ.", "Only the nearest neighbours are listed, so longer bonds may be left out.", "The remaining notes are on the crystal's structure and ground state.", "The gap in r²SCAN is typically 20 to 30% too narrow, by our tests.", "With spin–orbit coupling a gap in r²SCAN is usually too narrow, so it needn't be nearer the real one than the gap without."], "structure": {"cell": {"a": 6.371, "c": 12.482}, "sites": [["Hf", "4d", 0, 0.5, 0.25], ["Zr", "2a", 0, 0, 0], ["Pt", "8i", 0.2358, 0.2358, 0.1321], ["Sb", "4c", 0, 0.5, 0], ["Sb", "4e", 0, 0, 0.2662]], "relaxed_in": "r²SCAN", "starting_structure": "a calculated one from the Open Quantum Materials Database"}, "values": {"host_band_gap_eV": 1.29, "stable_charges": [1, 0, -1], "transition_levels": [{"charges": "+1/0", "above_valence_band_eV": 0.23, "below_conduction_band_eV": 1.06}, {"charges": "0/-1", "above_valence_band_eV": 0.58, "below_conduction_band_eV": 0.71}]}, "ground_state": {"method": "r²SCAN", "program": "our DFT code", "energy_above_hull_meV_per_atom": 0, "magnetic_order": "none"}, "notes_on_the_results": {"notes": ["VASP then ran DD-RSH-CAM on three of the defect's structures and on the perfect cell, with the atoms held. Those are the states that were stable in r²SCAN or might become so, and the hybrid hasn't tested any other charge. The valence-band top is the perfect cell's highest level, moved by DD-RSH-CAM's own step from its k-point to the true top, and the gap of 1.3 eV is DD-RSH-CAM's by our DFT code. These values leave out spin–orbit coupling, which narrows the ground state's gap by 0.15 eV. The step from the perfect cell's highest filled level to the valence-band top is 0.32 eV, by two DD-RSH-CAM runs in our DFT code on r²SCAN's structures: the perfect supercell at its one k-point, and the crystal's own cell on a k-mesh. Having only one k-point shifts that level, usually downwards through the exact exchange, and counting the step from it cancels that error. DD-RSH-CAM's share of exact exchange falls from 100% at short range to 6% at long range, which is the inverse of the crystal's electronic permittivity, and is half way between at 0.4 Å. Where a band edge is made of d levels whose shell isn't full, DD-RSH-CAM's gap can be far too wide: by 1 to 3 eV in the monoxides from MnO to NiO (Liu et al., 2020, J. Phys.: Condens. Matter 32, 015502). In our tests it is 0.7 eV too wide in TiO₂, whose shell is empty, and in LiCoO₂, whose cobalt has no moment, it is 6.5 eV where HSE06 gives 4.2.", "As the Fermi level rises through the gap, the defect's charge goes from +1 to 0, then −1. (+1/0) lies 0.23 eV above the valence-band top and 1.06 eV below the conduction-band bottom. (0/−1) lies 0.58 eV above the valence-band top and 0.71 eV below the conduction-band bottom.", "Counting from the valence-band top, the study from r²SCAN's energies, in HSE06's gap of 1.5 eV, has (+1/0) at 0.40 eV; (0/−1) at 0.66 eV. That puts (+1/0) 1.06 eV and (0/−1) 0.81 eV below HSE06's conduction-band bottom.", "At a charge of −1, it has 2 Pt at 2.33 Å, 1 Zr at 2.79 Å and 4 Hf at 3.07 to 3.10 Å, where Sb had 4 Pt at 2.70 Å and 4 Hf at 3.19 Å (of which 2 Pt are now 2.91 to 2.96 Å away), and lies 0.5 Å off the site. At a charge of 0, with one unpaired electron and 44% of the atoms' spin on one C, it has 3 Pt at 2.21 to 2.77 Å, 1 Zr at 2.55 Å and 2 Hf at 2.66 to 2.78 Å, where Sb had 4 Pt at 2.70 Å and 4 Hf at 3.19 Å (of which 2 Hf are now 3.68 to 3.74 Å away and 1 Pt is now 3.73 Å away), and lies 1.0 Å off the site. At a charge of +1, it has 3 Pt at 2.10 to 2.69 Å and 2 Hf at 2.71 to 2.80 Å, where Sb had 4 Pt at 2.70 Å and 4 Hf at 3.19 Å (of which 2 Hf are now 3.71 to 3.75 Å away and 1 Pt is now 3.71 Å away), and lies 1.0 Å off the site."]}, "run_times": {"this_property": ["Our DFT code, r²SCAN DFPT permittivity and Born charges with their ground state (11 atoms, 75 k-points, further k-points of its own for the field's response): 55 s on 16 vCPUs (AMD EPYC).", "Our DFT code, RPA@r²SCAN dielectric matrix at one q-point with its ground state (11 atoms, 4 k-points, 1,057 empty bands, 150 eV screening cutoff): 47 s on 16 vCPUs (Intel Xeon).", "Our DFT code, DD-RSH-CAM single point (11 atoms, 75 k-points): 93 s on 16 vCPUs (Intel Xeon).", "Our DFT code, DD-RSH-CAM's screened stand-in single point with band energies (11 atoms, 75 k-points, bands at 5 k-points): 9.7 min on 16 vCPUs (Intel Xeon).", "Our DFT code, r²SCAN single point (11 atoms, 36 k-points): 18 s on 4 vCPUs (Intel Xeon).", "Our DFT code, HSE06 single point with band energies (11 atoms, 75 k-points, bands at 5 k-points): 4.5 min on 16 vCPUs (Intel Xeon).", "Our DFT code, r²SCAN single point with band energies (11 atoms, 75 k-points, bands at 4 k-points): 11 s on 4 vCPUs (Intel Xeon).", "Our DFT code, r²SCAN DFPT Γ-point phonons, permittivity and Born charges with their ground state (11 atoms, 75 k-points, further k-points of its own for the field's response): 86 s on 16 vCPUs (AMD EPYC).", "pydefect, finite-size charge corrections, 13 runs: 1 to 3 s each on 4 vCPUs (AMD EPYC), summing to 27 s.", "Our DFT code, DD-RSH-CAM single point of the perfect supercell for the step to the valence-band top (55 atoms, 1 k-point): 63 s on 16 vCPUs (Intel Xeon).", "Our DFT code, DD-RSH-CAM single point with band edges for the step to the valence-band top (11 atoms, 100 k-points): 61 s on 16 vCPUs (Intel Xeon).", "Its runs, timed or not, include those on the perfect crystal, and the semilocal search for the defect's structures."]}}